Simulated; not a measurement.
{"formula": "La5SbS4", "space_group": "Immm", "property": "band gap", "method": {"name": "HSE06, without phonons or spin–orbit coupling", "program": "our DFT code", "known_error": "In our tests HSE06 closed several narrow gaps, of up to 0.3 eV, and an optical one of 0.75 eV. A zero can also be false where the real crystal has a lower symmetry."}, "notes": ["The calculation keeps the crystal's symmetry, so it could miss a gap that needs orbitals or charges to order, or atoms to pair."], "structure": {"cell": {"a": 4.242, "b": 6.04, "c": 21.205}, "sites": [["La", "2a", 0, 0, 0], ["La", "4i", 0, 0, 0.1997], ["La", "4i", 0, 0, 0.3901], ["Sb", "2d", 0.5, 0, 0.5], ["S", "4j", 0.5, 0, 0.1013], ["S", "4j", 0.5, 0, 0.2954]], "relaxed_in": "r²SCAN+rVV10", "starting_structure": "a calculated one from the Alexandria database"}, "values": {"band_gap_eV": 0.0, "band_gap_with_spin_orbit_eV": null}, "ground_state": {"method": "r²SCAN+rVV10", "program": "our DFT code", "energy_above_hull_meV_per_atom": 49, "band_gap_eV": 0.0, "band_gap_with_spin_orbit_eV": 0.0, "magnetic_order": "none"}, "repeats": [{"of": "relaxation and ground state", "report": ["Where the record gives no value, any figure that this repeat has for it isn't a value either.", "VASP relaxed La₅SbS₄ again in r²SCAN+rVV10, from our DFT code's structure but with its own starting spins, with VASP's own PAW files and energies of the elements. Our DFT code's values are in brackets.", "It has space group Immm, with a = 4.238 Å (4.242 Å), b = 6.047 Å (6.040 Å), c = 21.217 Å (21.205 Å), and no atom shifted by more than 0.008 Å within the cell.", "Formation energy: −2.230 eV per atom (−2.227).", "Volume: 27.19 Å³ per atom (27.17).", "Gap in HSE06: 0.00 eV (0.00).", "Gap in r²SCAN+rVV10: 0.00 eV (0.00)."], "run_times": {"this_calculation": ["The learned potential PET-OMat, finite-difference Hessian to precondition DFT's relaxation (10 atoms): 9 s on 4 vCPUs (AMD EPYC).", "Our DFT code, HSE06 single point with band energies (10 atoms, 15 k-points, bands at 3 k-points): 10 s on 16 vCPUs (AMD EPYC)."]}}], "notes_on_the_results": {"notes": ["HSE06 with spin–orbit coupling wasn't run, since so plain a metal would have no gap with it either."]}, "run_times": {"this_property": ["Our DFT code, HSE06 single point with band energies (10 atoms, 64 k-points, bands at 9 k-points): 33 s on 16 vCPUs (AMD EPYC)."]}}